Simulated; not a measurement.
{"formula": "Li2Mg6Pd", "space_group": "P-3m1", "property": "optical response and colour of a metal", "method": {"name": "r²SCAN", "program": "dft", "known_error": "In our tests on 21 metals, its reflectance near 633 nm missed the measured one by 4 percentage points in the median, but by 19 to 28 in copper, TiN and AuAl₂, and in an earlier test by 38 in VN."}, "notes": ["The spectrum is that of independent particles, without local fields or spin–orbit coupling. The free electrons' damping isn't calculated, but taken as 0.1 eV. The transitions between bands are smeared by 0.1 eV, and their lifetimes, which would smooth peaks and dips, are left out.", "A reflectance is a flat surface's at normal incidence, and the colour is that of its mirror reflection in daylight. They and ε are means over polarisations. The film is free-standing and has that mean ε, and the sunlight is AM1.5G. The sphere is far smaller than the wavelength, and a value for a range is a mean over photon energy.", "The lowest plasmon is taken as the first energy at which ε₁ rises through zero with an ε₂ under 2, or under 5 if that zero is sharp. The strongest peak of energy loss can lie far higher. Over 8 eV ε₁ often grazes zero, so the plasmon can be many eV wide, and another zero could have counted. Its energy hasn't been tested against measurement."], "values": {"unscreened_plasma_energy_of_free_electrons_eV": 6.29, "least_unscreened_plasma_energy_over_polarisations_eV": 5.85, "polarisation_of_plasmon_and_onset": "none, as they are those of the mean ε", "lowest_plasmon_eV": 11.14, "interband_onset_eV": null, "reflectance_percent": {"450 nm": 75, "550 nm": 77, "633 nm": 77, "650 nm": 76}, "permittivity_at_633_nm": {"ε1": -20, "ε2": 19}, "interband_ε2": {"0.5 eV": 76, "0.75 eV": 22, "1 eV": 13, "1.25 eV": 15, "1.5 eV": 20, "2 eV": 17, "3 eV": 6.3, "5 eV": 1.6}, "plasmonic_quality_−ε1/ε2_at_633_nm": 1.1, "colour_CIELAB": {"L*": 90, "a*": -2, "b*": 1, "C*": 2}, "sunlight_absorbed_by_an_opaque_piece_percent": 23, "daylight_through_a_10_nm_film_percent": 23, "width_of_hyperbolic_range_eV": 0.0, "absorption_of_a_small_sphere_in_water_um2_per_um3": {"400 to 700 nm": 14, "700 to 1350 nm": 4.5}, "mean_interband_ε2_from_800_to_2500_nm": 22}, "structure": {"cell": {"a": 4.755, "c": 8.86}, "sites": [["Li", "2d", "1/3", "2/3", 0.2172], ["Mg", "2c", 0, 0, 0.3069], ["Mg", "2d", "1/3", "2/3", 0.5516], ["Mg", "2d", "1/3", "2/3", 0.9059], ["Pd", "1a", 0, 0, 0]], "relaxed_in": "r²SCAN", "starting_structure": "a calculated one from the Alexandria database"}, "ground_state": {"method": "r²SCAN", "program": "dft", "energy_above_hull_meV_per_atom": 20, "magnetic_order": "none"}, "notes_on_the_results": {"notes": ["The free electrons' plasma energy is 6.29 eV (6.5 across c and 5.9 along c). With the transitions between bands, the lowest plasmon lies at 11.14 eV, where the mean ε₁ rises through zero and ε₂, with the free electrons' part, is 0.38.", "Up to 8 eV, the mean ε₂ of the transitions between bands has a local peak of 30 at 1.7 eV. It is already over 1 at 0.3 eV, the lowest energy that is looked at, so no onset is given. A clear window, in which it stays under 1 just above the plasmon, is looked for only where the plasmon lies under 5 eV.", "At 633 nm, depending on the polarisation, it reflects 79% across c and 72% along c, a contrast of 6 points by the unrounded values.", "Between 0.5 and 5 eV, a small sphere of it in water absorbs with its most prominent peak at 1.48 eV, where its cross-section for each volume is 8.0 μm² per μm³ and ε is −5.1 + 12i for the polarisation that absorbs most. By 5 eV that cross-section has risen further, to 331. The sphere's plasmon needs ε₁ near −3.5 and a small ε₂.", "From 1.55 eV to 1.68 eV, ε₁ is negative for one polarisation and positive for another. But to count as hyperbolic it has to be larger in size than ε₂ in both, and no such range is 0.05 eV wide. Within that stretch it comes nearest at 1.60 eV, where ε is −12 + 28i across c and 2.7 + 21i along c."]}, "run_times": {"this_property": ["r²SCAN single point with independent-particle optics (9 atoms, 405 k-points, 100 bands, k·p interpolation between the k-points): 1.9 min on 4 vCPUs (Intel Xeon)."]}}